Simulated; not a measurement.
{"formula": "CrPaSb2O8", "space_group": "Cmmm", "property": "electric field gradients and quadrupole couplings", "method": {"name": "r²SCAN+U (U = 1 eV on Cr)", "program": "dft", "known_error": "In our tests on 74 crystals, none a known magnet or with a U, 83 quadrupole couplings lay typically 10% from the measured ones, but small ones can be far off, and in four salts with nearly degenerate d orbitals Fe's Mössbauer splittings were mostly 1.6 to 3 times too large."}, "notes": ["The gradients are for atoms at rest. Vzz is the tensor's principal value of largest size. A coupling is the size of eQVzz/h, for the isotope's tabulated quadrupole moment Q (Stone, IAEA, INDC(NDS)-0833, 2021). A site's number counts its element's sites in the structure's order.", "Spin–orbit coupling is left out, which can move the gradients at and beside Pa and Sb. In our tests it moved some heavy elements' by next to nothing, and Bi's in Bi₂Se₃ by over half.", "The gradients are those of the magnetic state, whose order, uneven filling of the orbitals or slight distortion can give a site a gradient or an asymmetry that the structure's symmetry forbids. Where it makes a site's atoms differ, the largest is given. An NQR line leaves out the hyperfine field of that order, which would split it.", "The remaining notes are on the crystal's structure and ground state.", "Few compounds of Pa have been made, so a missing competing phase is likelier than usual.", "r²SCAN+U can choose the wrong magnetic order, or give one to a crystal that really has none."], "caution": "Some of these results are doubtful; see the notes after them.", "structure": {"cell": {"a": 6.846, "b": 6.901, "c": 6.64}, "sites": [["Cr", "2a", 0, 0, 0], ["Pa", "2d", 0, 0, 0.5], ["Sb", "4l", 0, 0.5, 0.2336], ["O", "4i", 0, 0.2985, 0], ["O", "4j", 0, 0.3207, 0.5], ["O", "8o", 0.1899, 0, 0.2377]], "relaxed_in": "r²SCAN+U (U = 1 eV on Cr)", "starting_structure": "a calculated one from the Alexandria database"}, "values": {"sites": {"Cr": {"Vzz_1e21_V_per_m2": -0.61, "asymmetry": 0.17, "isotope": "53Cr", "quadrupole_coupling_size_MHz": 2.2, "highest_NQR_line_MHz": 1.1}, "Pa": {"Vzz_1e21_V_per_m2": null}, "Sb": {"Vzz_1e21_V_per_m2": -4.87, "asymmetry": 0.77, "Vzz_axis": "along c", "isotope": "121Sb", "quadrupole_coupling_size_MHz": 63.9, "highest_NQR_line_MHz": 17.6}, "O1": {"Vzz_1e21_V_per_m2": -11.6, "asymmetry": 0.42, "isotope": "17O", "quadrupole_coupling_size_MHz": 7.21, "highest_NQR_line_MHz": 2.09}, "O2": {"Vzz_1e21_V_per_m2": 10.2, "asymmetry": 0.21, "isotope": "17O", "quadrupole_coupling_size_MHz": 6.31, "highest_NQR_line_MHz": 1.88}, "O3": {"Vzz_1e21_V_per_m2": 6.5, "asymmetry": 0.64, "isotope": "17O", "quadrupole_coupling_size_MHz": 4.03, "highest_NQR_line_MHz": 1.13}}}, "ground_state": {"method": "r²SCAN+U", "program": "dft", "energy_above_hull_meV_per_atom": 205, "magnetic_order": "antiferromagnetic"}, "notes_on_the_results": {"notes": ["In 10²¹ V/m², Vzz comes out as +59.0 (asymmetry 0.56) at Pa. That isn't given as a value, since the f shell may be partly filled, and this calculation can't be relied on for which of its orbitals are filled.", "By Löwdin's projections, Sb's p orbital along the axis of Vzz holds 0.57 electrons, and the two across it 0.55 each on average. These counts move charge from anions to cations, so they compare only between sites with like neighbours, and to about 0.03 electron. In our tests an imbalance of under 0.2 electron followed the gradient poorly.", "At Cr, O1, O2 and O3, a coarser mesh of k-points may change the gradient by up to a quarter, or by 0.04 × 10²¹ V/m² where it is small.", "The remaining notes are on the crystal's structure and ground state.", "The electrons with a U may settle in several states, and this is the lowest that a search found in this cell.", "The crystal comes out as a metal with its U, which suits insulators: a U favours moments, and an order of charges or orbitals that would open a gap can be missed."]}, "run_times": {"this_property": ["r²SCAN+U single point with electric field gradients, 2 runs (24 atoms, spin-polarised): 45 s (300 k-points) and 1.7 min (588 k-points) on 16 vCPUs (Intel Xeon).", "r²SCAN+U single point (24 atoms, 288 k-points, spin-polarised): 61 s on 16 vCPUs (Intel Xeon).", "Together these used 55 vCPU-minutes."]}}